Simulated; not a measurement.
{"formula": "InGa3N4", "space_group": "Cm", "property": "a calculation that gave no result", "of": {"calculation": "a search for hops corrected by DFT", "settings": {"ion": "N", "by": "vacancy", "directions": 1}}, "method": {"name": "a search for hops corrected by DFT, for the crystal as relaxed in r²SCAN", "program": "UPET 0.3.1, and the DFT code"}, "notes": ["The remaining notes are on the crystal's structure and ground state.", "The gap in r²SCAN is typically 20 to 30% too narrow, by our tests."], "structure": {"cell": {"a": 12.063, "b": 3.266, "c": 5.681, "beta": 117.8}, "sites": [["In", "2a", 0, 0, 0], ["Ga", "2a", 0.2459, 0, 0.5812], ["Ga", "2a", 0.4981, 0, 0.5038], ["Ga", "2a", 0.7542, 0, 0.0913], ["N", "2a", 0.1994, 0, 0.1997], ["N", "2a", 0.4265, 0, 0.7427], ["N", "2a", 0.6864, 0, 0.6925], ["N", "2a", 0.9374, 0, 0.2919]], "relaxed_in": "r²SCAN", "starting_structure": "an ordered model of a disordered alloy, made by putting other elements into a structure from the Materials Project or the Crystallography Open Database and relaxing it with the learned potential PET-OMat"}, "ground_state": {"method": "r²SCAN", "program": "dft", "energy_above_hull_meV_per_atom": 55, "magnetic_order": "none"}, "notes_on_the_results": {"notes": ["No barrier is given for N by vacancies, since DFT didn't settle the saddle in 10 steps from the learned potential's structure. The search ran in the learned potential PET-MAD, in a supercell of 64 atoms that repeats every 8.7 Å, with the crystal's lattice held. The vacancy is made by removing N³⁻, against a uniform background charge. A real vacancy may take a lower charge than that. As the potential relaxes it in this supercell, without DFT, the vacancy is lowest at N2. It is 0.76 eV higher at N4, 0.80 eV higher at N1 and 1.74 eV higher at N3. In r²SCAN, N2 is the lowest, and N4 is 0.27 eV higher and N1 is 0.36 eV higher. Energies are counted from the vacancy's lowest form, and the potential's values, in the same supercell, are in brackets. Those come from structures that the potential relaxed and DFT didn't. The vacancy's hop calculated in r²SCAN is one from N1 to N1, of 3.27 Å along b, with its saddle at 2.13 eV (3.93). DFT's steps broke off before they had settled the saddle at 2.13 eV, so that energy is only the last step's, and is no result. The potential's own energies, on structures that it relaxed and DFT didn't, give 3.93 eV in this supercell. Taken as they stand, DFT's give a path along b at 2.13 eV. That figure comes from a run that broke down, so it is no result. In the supercell the potential has 4.65 eV for the saddle that limits its own easiest path, and on the same structures, with no atom moved, a second potential, PET-OMat, has 4.59 eV."]}, "run_times": {"this_calculation": ["The learned potential PET-MAD, relaxations and nudged elastic bands for a vacancy's hops (63 atoms, at least 14 paths, minima and saddles relaxed again with 319 atoms): 19 min on 16 vCPUs (Intel Xeon).", "The learned potential PET-MAD, finite-difference Hessian to precondition DFT's steps, 4 runs (63 atoms): 32 to 43 s each on 4 vCPUs (Intel Xeon), summing to 2.5 min.", "r²SCAN single point, 30 runs (63 atoms, 1 k-point, charged cell): 9 to 18 s each on 4 vCPUs (AMD EPYC), summing to 7.5 min.", "Together these used 5.7 vCPU-hours."]}}